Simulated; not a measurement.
{"formula": "C12H20O2", "space_group": "P2_1", "property": "Bader charges", "method": {"name": "r²SCAN+rVV10, with Bader's analysis of the density", "program": "our DFT code", "known_error": "In our tests on over 100 crystals, our DFT code's and VASP's mean charges of an element differed by 0.01 e in the median, and by about 0.3 e at most, in perchlorates, where our DFT code's match a calculation with all the electrons."}, "notes": ["Sites are numbered by element in the order of the structure's list, and are given only where an element's atoms differ by 0.05 e or more.", "A Bader charge is not an oxidation state: in a salt it's usually smaller, and in an alloy it also counts how the atoms share the space.", "Our own script averages the atoms' charges, and gives any maximum of the density on a bond between two like atoms of a non-metal or metalloid to those atoms.", "The remaining notes are on the crystal's structure and ground state.", "In a crystal of molecules, the gap in r²SCAN+rVV10 was typically 35 to 45% narrower than by G₀W₀ in our tests."], "caution": "The crystal's structure or ground state is in some doubt; see the notes after the results.", "values": {"mean_charges_e": {"C": 0.07, "H": 0.08, "O": -1.19}, "charges_of_unlike_sites_e": {"C1": -0.07, "C2": -0.05, "C3": -0.02, "C4": 0.02, "C5": 0.5, "C6": 0.04, "C7": 0.05, "C8": -0.03, "C9": 0.49, "C10": -0.05, "C11": -0.1, "C12": 0.02, "H1": 0.01, "H2": 0.02, "H3": 0.63, "H4": 0.01, "H5": 0.03, "H6": 0.03, "H7": 0.01, "H8": 0.01, "H9": 0.02, "H10": 0.63, "H11": 0.04, "H12": 0.02, "H13": 0.03, "H14": 0.0, "H15": 0.0, "H16": 0.03, "H17": 0.03, "H18": 0.01, "H19": 0.01, "H20": 0.01}, "mean_basin_volumes_Å3": {"C": 8.9, "H": 6.1, "O": 15.4}}, "structure": {"cell": {"a": 6.979, "b": 7.077, "c": 10.882, "beta": 99.22}, "sites": [["C", "2a", 0.0347, 0.0482, 0.3617], ["C", "2a", 0.0098, 0.4486, 0.7432], ["C", "2a", 0.1063, 0.7799, 0.2296], ["C", "2a", 0.0834, 0.709, 0.6021], ["C", "2a", 0.1828, 0.5, 0.8395], ["C", "2a", 0.2677, 0.6946, 0.8187], ["C", "2a", 0.2871, 0.7151, 0.6802], ["C", "2a", 0.3308, 0.0771, 0.6888], ["C", "2a", 0.3732, 0.1091, 0.1156], ["C", "2a", 0.3986, 0.8881, 0.6509], ["C", "2a", 0.4499, 0.3722, 0.4094], ["C", "2a", 0.4567, 0.7284, 0.9088], ["H", "2a", 0.0072, 0.8432, 0.6105], ["H", "2a", -0.0199, 0.1503, 0.7734], ["H", "2a", 0.0972, 0.0761, 0.0309], ["H", "2a", 0.0959, 0.6975, 0.5032], ["H", "2a", 0.1627, 1.0081, 0.4273], ["H", "2a", 0.1532, 0.7883, 0.1387], ["H", "2a", 0.1612, 0.7992, 0.8402], ["H", "2a", 0.2345, 0.7633, 0.3006], ["H", "2a", 0.1894, 0.1146, 0.6354], ["H", "2a", 0.1563, 0.3664, 0.993], ["H", "2a", 0.313, 0.0791, 0.7868], ["H", "2a", 0.295, 0.3916, 0.838], ["H", "2a", 0.3277, 0.1476, 0.2039], ["H", "2a", 0.3661, 0.5908, 0.6541], ["H", "2a", 0.412, -0.0409, 0.1197], ["H", "2a", 0.3697, 0.4953, 0.4321], ["H", "2a", 0.401, 0.2354, 0.4368], ["H", "2a", 0.4328, 0.1882, 0.6735], ["H", "2a", 0.4297, 0.6981, 1.0032], ["H", "2a", 0.498, 0.8774, 0.907], ["O", "2a", 0.1305, 0.497, 0.9618], ["O", "2a", 0.2172, 0.1396, 0.015]], "relaxed_in": "r²SCAN+rVV10", "starting_structure": "a measured one from the Crystallography Open Database"}, "ground_state": {"method": "r²SCAN+rVV10", "program": "our DFT code", "energy_above_hull_meV_per_atom": 131, "magnetic_order": "none"}, "notes_on_the_results": {"notes": ["The basins leave out 2% of the cell, where the density is under 0.001 electrons per bohr³.", "The remaining notes are on the crystal's structure and ground state.", "The crystal's relaxation moved far from the starting structure.", "Its volume ends 11% smaller and its cell's c ends 16% shorter than in the measured structure from which it began. The calculation leaves out thermal and zero-point expansion.", "Another structure of this formula, a measured one (COD 2206542) in space group P2_12_12_1, made of separate C₆H₁₀O molecules, lies 31 meV per atom below the crystal."]}, "run_times": {"this_property": ["Our DFT code, r²SCAN+rVV10 single point with Bader charges (68 atoms, 90 k-points): 35 s on 16 vCPUs (Intel Xeon)."]}}